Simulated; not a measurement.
{"film": "amorphous InGaZnO₄ of low density (5.24 g/cm³)", "defect": "two H in an oxygen vacancy", "method": "Plane-wave PAW DFT in VASP 6.6.1, with the potentials In_d, Ga_d_GW, Zn, O and H, at 450 eV, in a periodic amorphous cell of about 72 metal atoms, made self-consistent at the one k-point (¼, ¼, ¼). Each run begins with a rough one in PBEsol, which in a charged cell gives a BRMIX warning, as it starts from neutral atoms. Every run is a single point at a structure that r²SCAN relaxed in our DFT code, in a cell that a learned potential had quenched. A defect's structure is a minimum from a search about one site. It needn't be the lowest there, nor its charge the stable one. The cell has one defect for about 100 O, and a uniform background cancels any charge. Its O are matched to the perfect film's by the least movement, which also names any vacant site, and a distance from the defect is from the nearest of that site and its H. r²SCAN and LAK are meta-GGAs, and HSE06 is a screened hybrid. A quadrupole coupling, as NMR sees it, is C_Q = eQV_zz/h, where V_zz is the largest principal value in size of the electric field gradient at the nucleus, with the atoms at rest and no spin. η is that tensor's asymmetry, from 0 to 1, and near 1 the sign of C_Q means little. Q is 2.85783 for ²H, −25.58 for ¹⁷O, 772 for ¹¹⁵In, 107 for ⁷¹Ga and 122 for ⁶⁷Zn, in mb (Pyykkö, Mol. Phys. 116, 1328, 2018), the last good to 8%. The cores are frozen, so their polarisation is left out. The atoms described are any H, any hydroxyl's O, the nearest metal to any H on metal and, where electrons are trapped, the nearby metal or pair of metals whose spheres gain most s electrons in r²SCAN. Beside an H, those must also match the metals that hold the electrons in our DFT code. If that leaves no O or no metal, the most changed one is added, which is that within 4 Å whose 1s level the defect moves most, up or down. In, Ga and Zn count as bonded to O within 2.65, 2.35 and 2.5 Å, and to H within 2.45, 2.2 and 2.25, and H to O within 1.3.", "film's_making": "The film is modelled by 8 cubic, periodic and stoichiometric cells of 168 atoms, with no surface and no hydrogen of their own. A learned potential cooled each from a melt, at 10 K/ps from 1,900 to 700 K, in a swollen box that it then released, which left it less dense, with wider voids. r²SCAN relaxed the cells to zero pressure, though a cube keeps a shear stress of about 1 GPa, and aged them: it put a vacancy (neutral, and +2) or a proton at each O, or a hydride beside each metal atom, relaxed, undid that and relaxed again, and kept any form that was over 0.04 eV lower with no O–O or metal–metal bond. A wider search can still find lower ones. A sputtered or ALD film isn't made so, and its structure may differ.", "known_errors": "Against PySCF's r²SCAN with all electrons in 11 small molecules, the gradients at In, Ga and Zn were on average 10 to 12% too small with the usual potentials, and 2 to 4% with semicore ones, which free the next s and p shells. With either they were about 4% too small at O, and 3% too large at H. In four cells of amorphous InGaZnO₄, semicore potentials raised In's by 10%, Ga's by 9% and Zn's by 4%. No value here is corrected for that. In five defects' cells with the usual potentials, a cutoff of 600 eV or four k-points moved an element's in r²SCAN by under 1% on average. No larger cell was tried, and no second code has repeated a film.", "lab_check": "Against seven measured couplings of Zn, Ga and O in crystalline oxides and hydroxides, r²SCAN's median miss was 20%, which misses our bar of 15%, LAK's 20% and HSE06's 18%. r²SCAN's were 20 to 26% too small at three Ga, 43% at the one Zn, and up to 17% too large at three O. With semicore potentials, which we tried afterwards, its median miss was 18%. We found none at In or H, or in a film.", "series": "Quadrupole couplings: pairs of H in oxygen vacancies in amorphous InGaZnO₄ of low density (5.24 g/cm³)", "cell": {"name": "cell 5, site 151", "atoms_with_no_defect": "In24 Ga24 Zn24 O96", "side_Å": 13.19, "film's_density_g/cm³": 5.24}, "charge": "+2", "hydrogen_is": "one H on metal and a hydroxyl", "metals_about_the_vacant_site_in_the_perfect_film": "Ga2Zn", "atoms_within_4_Å_of_the_defect_or_described_below,_by_their_numbers_in_this_cell,_xyz_in_Å": "the vacant site: 0.27 -0.14 -0.28; H 167: 0.00 0.00 0.00; H 168: 2.34 -1.49 0.89; O 163: 3.17 -1.64 0.33; O 108: 1.38 -1.14 2.15; Ga 42: 0.60 0.53 1.49; Ga 25: -1.11 0.36 -1.43; O 94: 0.45 1.44 -2.13; In 21: 3.90 -3.17 2.04; Zn 70: 1.88 0.14 -2.29; In 8: 2.81 -2.93 -1.32; O 131: 2.49 1.15 1.70; O 129: 2.40 -4.28 1.01; O 76: -1.84 1.96 -0.96; O 157: 0.13 2.47 1.45; O 111: -2.63 -0.69 -0.90; In 9: 4.09 0.76 0.37; O 96: -0.76 0.17 2.82; In 5: 2.86 -0.19 3.57; O 100: 1.61 -1.69 -2.51; O 95: 4.22 -1.72 3.39; O 137: -1.15 -0.71 -3.03; O 102: -0.32 -3.49 0.21; In 10: -0.36 3.34 -0.64; In 22: -0.13 -2.00 3.30; O 153: 3.37 0.95 -1.53; Ga 40: 0.60 -4.57 1.44; In 23: -2.78 -0.27 2.27; O 79: -1.98 -2.21 2.13; O 72: 5.81 -0.24 0.79; Ga 44: 0.15 -1.97 -3.61; O 88: 5.80 -3.13 1.14; O 85: 4.84 -2.87 -1.72; Zn 59: 6.02 -1.91 -0.35; O 152: 0.39 -4.06 3.17", "nuclei": [{"nucleus": "²H of atom 167", "is": "an H on metal", "neighbours_(and_how_many_O_each_metal_has)": "Ga at 1.69 Å (4 O), Ga at 1.85 Å (4 O); nearest O at 2.60 and 2.79 Å", "C_Q_MHz": {"r²SCAN": 0.073, "LAK": 0.075, "HSE06": 0.076}, "η": {"r²SCAN": 0.1, "LAK": 0.1, "HSE06": 0.1}}, {"nucleus": "²H of atom 168", "is": "a hydroxyl's H", "neighbours_(and_how_many_O_each_metal_has)": "nearest O at 1.006 and 1.62 Å; its O has In at 2.12 Å (4 O), In at 2.41 Å (6 O), In at 2.58 Å (5 O)", "C_Q_MHz": {"r²SCAN": 0.18, "LAK": 0.178, "HSE06": 0.181}, "η": {"r²SCAN": 0.02, "LAK": 0.03, "HSE06": 0.02}}, {"nucleus": "¹⁷O of atom 163", "is": "a hydroxyl's O", "neighbours_(and_how_many_O_each_metal_has)": "In at 2.12 Å (4 O), In at 2.41 Å (6 O), In at 2.58 Å (5 O); H at 1.006 Å", "from_the_defect_Å": 1.01, "in_the_perfect_film": "In at 2.08 Å (5 O), In at 2.10 Å (4 O), Zn at 2.29 Å (5 O), In at 2.37 Å (5 O)", "moved_from_there_Å": 0.61, "in_the_perfect_film_in_r²SCAN": {"C_Q_MHz": 4.02, "η": 0.49}, "C_Q_MHz": {"r²SCAN": -3.79, "LAK": -3.96, "HSE06": -3.85}, "η": {"r²SCAN": 0.67, "LAK": 0.63, "HSE06": 0.68}}, {"nucleus": "⁷¹Ga of atom 42", "is": "the nearest metal to an H on metal", "neighbours": "O at 1.94, 1.95, 2.00 and 2.00 Å; H at 1.69 Å; nearest metal Zn at 2.91 Å", "from_the_defect_Å": 1.69, "in_the_perfect_film": "O at 1.84, 1.93, 1.93, 2.06 and 2.13 Å; nearest metal Zn at 2.94 Å", "moved_from_there_Å": 0.28, "in_the_perfect_film_in_r²SCAN": {"C_Q_MHz": 11.7, "η": 0.72}, "C_Q_MHz": {"r²SCAN": -9.9, "LAK": -9.9, "HSE06": -10.6}, "η": {"r²SCAN": 0.71, "LAK": 0.73, "HSE06": 0.73}}], "other_atoms_within_4_Å": {"columns": "the atom (and its neighbours), its distance from the defect in Å, C_Q in MHz in the perfect film in r²SCAN, the same here in r²SCAN, LAK and HSE06, and η here in r²SCAN", "rows": ["O 108 (In2Ga, was In3Ga) 1.62 2.53 -2.17 -2.04 -2.27 0.75", "Ga 25 (4 O and 1 H, was 4 O) 1.85 18.3 26.5 26.6 27.8 0.36", "O 94 (InGaZn2, was In2Zn2) 2.44 1.65 2.68 2.48 2.77 0.28", "In 21 (6 O, was 5 O) 2.57 -168 299 298 314 0.98", "Zn 70 (3 O, was 4 O) 2.59 25.0 53.2 54.1 53.9 0.28", "In 8 (4 O) 2.68 303 229 226 243 0.84", "O 131 (In3Ga) 2.76 -2.30 -2.44 -2.36 -2.52 0.32", "O 129 (InGa2) 2.80 5.80 3.48 3.30 3.62 0.52", "O 76 (In2Ga) 2.86 -4.12 4.36 3.97 4.65 0.81", "O 157 (In2GaZn) 2.87 -1.86 -2.33 -2.31 -2.28 0.61", "O 111 (InGa2) 2.87 4.05 -3.97 -3.80 -4.07 0.93", "In 9 (5 O) 2.89 -274 285 282 303 0.94", "O 96 (In2GaZn) 2.93 2.41 2.86 2.76 2.88 0.47", "In 5 (6 O) 3.02 -235 -283 -282 -299 0.62", "O 100 (InGaZn) 3.03 5.49 5.46 4.94 5.70 0.39", "O 95 (In3, was In3Zn) 3.14 3.71 3.96 3.69 4.10 0.84", "O 137 (In2Ga2) 3.15 3.49 3.31 3.17 3.36 0.86", "O 102 (InGa2) 3.40 3.04 3.16 2.87 3.24 0.31", "In 10 (6 O) 3.42 -289 -344 -342 -360 0.10", "In 22 (5 O) 3.49 206 -246 -245 -259 0.63", "O 153 (In2Zn) 3.52 3.20 4.03 3.65 4.23 0.69", "Ga 40 (4 O) 3.58 -21.6 -20.3 -20.4 -21.3 0.29", "In 23 (5 O) 3.60 184 195 192 206 0.78", "O 79 (In2Ga) 3.66 5.60 5.50 5.02 5.75 0.52", "O 72 (InGaZn) 3.68 5.49 6.49 6.05 6.68 0.72", "Ga 44 (4 O) 3.79 18.2 -17.0 -17.0 -17.8 0.86", "O 88 (In2Zn2) 3.84 -1.93 -1.39 -1.33 -1.42 0.81", "O 85 (InGaZn) 3.87 4.47 5.16 4.74 5.37 0.36", "Zn 59 (4 O, was 5 O) 3.90 17.9 23.5 23.9 23.8 0.78", "O 152 (InGa2) 3.96 5.27 5.48 5.07 5.69 0.40"]}, "run_times": ["r²SCAN ground state, with core levels and field gradients, in VASP, 2 runs (168 to 169 atoms): 548 to 764 s each on 16 vCPUs (AMD EPYC, Intel Xeon).", "LAK ground state, with core levels and field gradients, in VASP (169 atoms): 912 s on 16 vCPUs (AMD EPYC).", "HSE06 ground state, with core levels and field gradients, in VASP (169 atoms): 4,266 s on 16 vCPUs (AMD EPYC)."]}